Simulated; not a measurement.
{"formula": "HfTi6Mn2", "space_group": "C2/m", "property": "plasma frequency and Fermi velocity", "method": {"name": "r²SCAN", "program": "The DFT code and BoltzTraP2 26.3.1", "known_error": "In our tests on 28 metals, its plasma frequencies missed the measured ones by 13% in the median and were mostly too high, most of all in the magnets Fe and FeSn, at 1.7 and 2.6 times the measured."}, "notes": ["BoltzTraP2 interpolated the bands from 1101 irreducible k-points. The sums over the Fermi surface are at 300 K, without spin–orbit coupling. The plasma frequency is Drude's, unscreened. All electrons are taken to have one mean free path λ, which isn't calculated. Correlations that make electrons heavier are left out."], "values": {"plasma_frequency_eV": 2.96, "rms_fermi_velocity_1e5_m_per_s": 2.52, "resistivity_times_mean_free_path_1e-16_ohm_m2": 15.3, "lowest_plasma_frequency_eV": 1.92, "highest_plasma_frequency_eV": 3.81, "resistivity_times_mean_free_path_along_best_axis_1e-16_ohm_m2": 9.23, "resistivity_times_mean_free_path_along_worst_axis_1e-16_ohm_m2": 33.9}, "structure": {"cell": {"a": 10.237, "b": 3.063, "c": 9.7, "beta": 108.93}, "sites": [["Hf", "2a", 0, 0, 0], ["Ti", "4i", 0.0209, 0, 0.3224], ["Ti", "4i", 0.3079, 0, 0.1288], ["Ti", "4i", 0.3212, 0, 0.4249], ["Mn", "4i", 0.3333, 0, 0.7723]], "relaxed_in": "r²SCAN", "starting_structure": "a calculated one from the Alexandria database"}, "ground_state": {"method": "r²SCAN", "program": "dft", "energy_above_hull_meV_per_atom": 18, "magnetic_order": "none"}, "notes_on_the_results": {"notes": ["The plasma frequency is 3.81 eV along b, 2.85 at 9° from a and 1.92 at 9° from the normal to the ab plane, with a root mean square of 2.96. On their own k-mesh, these sums have 0.84 states per eV and atom at the Fermi level.", "The resistivity times λ is 9.23 × 10⁻¹⁶ Ω m² along b, 17.2 at 5° from the normal to the bc plane and 33.9 at 5° from c, with a harmonic mean of 15.3."]}, "run_times": {"this_property": ["r²SCAN single point with band energies, 5 runs (9 atoms, 320 k-points): from 10 s (bands at 148 k-points) to 33 s (bands at 1,101 k-points) on 16 vCPUs (AMD EPYC), summing to 89 s.", "BoltzTraP2, band interpolation and Boltzmann transport, 3 runs (9 atoms, 8 bands): from 4 s (148 irreducible k-points) to 8 s (1,101 irreducible k-points) on 4 vCPUs (AMD EPYC), summing to 17 s.", "Together these used 25 vCPU-minutes."]}}